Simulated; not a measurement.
{"material": "Nb(110) on B-ended W₂B(001) (CuAl₂ structure)", "family": "metal films on ceramics with which they would react", "design": {"metal": "Nb(110)", "substrate": "W2B(001):B"}, "interface": "Nb(110) on B-ended W₂B(001) (CuAl₂ structure)", "metal_structure": "bcc", "model": "A clean film on a clean face, at 0 K. It is strained to a common cell with at least six of its atoms to a layer, and never to a smaller one or a multiple of that, even where the two lattices match, so it usually meets the face at many different sites. The work of adhesion is the work to part them, or twice the metal's surface energy if that is less. The contact angle follows from it by the Young–Dupré equation.", "method": "r²SCAN+rVV10 with PAW at 450 eV, in the DFT code. The learned potential PET-MAD searched for the face's reconstruction and the film's placing, and DFT relaxed the lowest that it found, with the ceramic's lower half held and the film's outer layers rigid. There is no dipole correction. Each material's crystal and surface energy, and an insulator's band edges, were calculated once beforehand, and aren't among this design's timed runs.", "check_against_measurements": {"summary": "This method failed its check. On 45 pairs that would react, changes in the work of adhesion were 1.3 J/m² from those of liquid drops, mostly read at second hand, where 0.45 was allowed and predicting none gives 0.94. Under half of the large changes had the right sign. The drops' works were divided by 0.78, for temperature. A real drop lies on the products of its reaction, while this film lies on the unreacted crystal. The angle was not scored, and the height and any barrier are unchecked.", "properties": {}}, "warnings": ["This face's ending names its highest atoms, or an ionic crystal's highest cation, which needn't make up its whole outer plane."], "caution": "Some of these results are doubtful; see the notes after them.", "work_of_adhesion_J_per_m2": 4.96, "work_to_part_J_per_m2": 5.5, "work_to_part_before_sides_relax_J_per_m2": 6.85, "work_to_part_by_PET_MAD_J_per_m2": 4.81, "given_back_as_sides_relax_J_per_m2": {"film": 0.82, "ceramic": 0.54}, "contact_angle_degrees": 0, "metal_surface_energy_J_per_m2": 2.48, "ceramic_surface_energy_mean_of_both_faces_J_per_m2": 3.58, "first_layer_above_highest_ceramic_atom_angstrom": 1.41, "first_layer_to_nearest_ceramic_atom": {"Nb–W": {"least_angstrom": 2.68, "mean_angstrom": 2.71, "film_atoms": 12, "film_atoms_near_the_least": 12, "near_means_within_angstrom": 0.35}, "Nb–B": {"least_angstrom": 2.38, "mean_angstrom": 2.43, "film_atoms": 12, "film_atoms_near_the_least": 12, "near_means_within_angstrom": 0.35}}, "in_the_top_angstrom_of_a_cell_of_the_bare_face": "2 B and 4 W", "area_angstrom2": 92.4, "film_principal_strains": [0.0315, -0.0275], "angle_as_laid_between_film_shortest_in_plane_bond_and_face_shortest_repeat_degrees": 0.0, "k_mesh": [5, 2, 1], "crystals": ["W₂B is indexed in I4/mcm, with a = 5.551 Å, c = 4.748 Å, as DFT relaxed it. It started from the Crystallography Open Database's entry 1511333, which PET-MAD relaxed first."], "structure_relaxed_by_PET_MAD": {"cell_angstrom": [[5.551, 0.0, 0.0], [0.0, 16.652, 0.0], [0.0, 0.0, 27.746]], "elements": ["W", "W", "W", "W", "W", "W", "W", "W", "W", "W", "W", "W", "B", "B", "B", "B", "B", "B", "W", "W", "W", "W", "W", "W", "W", "W", "W", "W", "W", "W", "B", "B", "B", "B", "B", "B", "W", "W", "W", "W", "W", "W", "W", "W", "W", "W", "W", "W", "B", "B", "B", "B", "B", "B", "W", "W", "W", "W", "W", "W", "W", "W", "W", "W", "W", "W", "B", "B", "B", "B", "B", "B", "Nb", "Nb", "Nb", "Nb", "Nb", "Nb", "Nb", "Nb", "Nb", "Nb", "Nb", "Nb", "Nb", "Nb", "Nb", "Nb", "Nb", "Nb", "Nb", "Nb", "Nb", "Nb", "Nb", "Nb", "Nb", "Nb", "Nb", "Nb", "Nb", "Nb", "Nb", "Nb", "Nb", "Nb", "Nb", "Nb", "Nb", "Nb", "Nb", "Nb", "Nb", "Nb", "Nb", "Nb", "Nb", "Nb", "Nb", "Nb"], "positions_angstrom": [[4.522, 1.905, 5.502], [4.522, 7.456, 5.502], [4.522, 13.006, 5.502], [1.036, 3.651, 5.5], [1.036, 9.202, 5.5], [1.036, 14.753, 5.5], [1.902, 1.037, 5.5], [1.902, 6.588, 5.5], [1.902, 12.139, 5.5], [3.643, 4.522, 5.502], [3.643, 10.073, 5.502], [3.643, 15.624, 5.502], [2.777, 2.777, 6.728], [2.777, 8.328, 6.728], [2.777, 13.878, 6.728], [0.0, 0.002, 6.361], [0.0, 5.552, 6.361], [0.0, 11.103, 6.361], [1.798, 4.615, 7.799], [1.798, 10.165, 7.799], [1.798, 15.716, 7.799], [3.756, 0.938, 7.797], [3.756, 6.488, 7.797], [3.756, 12.039, 7.797], [4.614, 3.754, 7.798], [4.614, 9.304, 7.798], [4.614, 14.855, 7.798], [0.937, 1.797, 7.798], [0.937, 7.348, 7.798], [0.937, 12.899, 7.798], [0.0, 0.0, 9.002], [0.0, 5.551, 9.002], [0.0, 11.102, 9.002], [2.775, 2.775, 9.002], [2.775, 8.326, 9.002], [2.775, 13.877, 9.002], [4.597, 1.843, 10.188], [4.606, 7.39, 10.182], [4.612, 12.937, 10.201], [0.931, 3.708, 10.186], [0.943, 9.266, 10.183], [0.948, 14.806, 10.189], [1.838, 0.948, 10.185], [1.841, 6.495, 10.181], [1.848, 12.056, 10.202], [3.699, 4.608, 10.187], [3.713, 10.167, 10.188], [3.708, 15.709, 10.189], [2.752, 2.776, 11.417], [2.769, 8.318, 11.388], [2.794, 13.894, 11.464], [-0.01, 0.009, 11.365], [-0.011, 5.549, 11.37], [0.014, 11.089, 11.426], [1.807, 4.633, 12.577], [1.878, 10.178, 12.566], [1.828, 15.766, 12.558], [3.703, 0.934, 12.588], [3.709, 6.471, 12.576], [3.75, 12.055, 12.604], [4.576, 3.713, 12.578], [4.613, 9.212, 12.535], [4.671, 14.809, 12.564], [0.9, 1.856, 12.587], [0.94, 7.392, 12.569], [0.973, 12.918, 12.602], [-0.006, 0.002, 13.647], [-0.017, 5.558, 13.649], [-0.008, 11.019, 13.492], [2.723, 2.78, 13.632], [2.78, 8.327, 13.61], [2.792, 13.953, 13.493], [7.283, 17.721, 15.034], [6.658, 14.961, 15.049], [4.454, 18.342, 15.058], [3.838, 15.489, 15.026], [5.218, 12.555, 15.196], [6.52, 9.52, 15.054], [7.387, 6.708, 15.074], [8.003, 12.42, 15.205], [3.74, 9.981, 15.058], [4.617, 7.253, 15.048], [6.411, 20.509, 15.032], [9.212, 21.126, 15.059], [7.665, 19.448, 17.544], [8.41, 16.684, 17.496], [4.877, 19.488, 17.558], [5.631, 16.673, 17.555], [6.462, 13.882, 17.623], [7.374, 11.068, 17.548], [8.364, 8.353, 17.525], [3.68, 13.913, 17.549], [4.606, 11.131, 17.578], [5.6, 8.332, 17.507], [6.572, 5.538, 17.538], [3.788, 5.65, 17.589], [6.55, 18.07, 19.916], [7.475, 15.295, 19.916], [3.775, 18.07, 19.916], [4.7, 15.295, 19.916], [5.625, 12.52, 19.916], [6.55, 9.744, 19.916], [7.475, 6.969, 19.916], [8.4, 12.52, 19.916], [3.775, 9.744, 19.916], [4.7, 6.969, 19.916], [5.625, 20.846, 19.916], [8.4, 20.846, 19.916], [7.475, 19.458, 22.246], [8.4, 16.683, 22.246], [4.7, 19.458, 22.246], [5.625, 16.683, 22.246], [6.55, 13.907, 22.246], [7.475, 11.132, 22.246], [8.4, 8.356, 22.246], [3.775, 13.907, 22.246], [4.7, 11.132, 22.246], [5.625, 8.356, 22.246], [6.55, 5.581, 22.246], [3.775, 5.581, 22.246]]}, "structure_relaxed_by_DFT": {"cell_angstrom": [[5.551, 0.0, 0.0], [0.0, 16.652, 0.0], [0.0, 0.0, 27.746]], "elements": ["W", "W", "W", "W", "W", "W", "W", "W", "W", "W", "W", "W", "B", "B", "B", "B", "B", "B", "W", "W", "W", "W", "W", "W", "W", "W", "W", "W", "W", "W", "B", "B", "B", "B", "B", "B", "W", "W", "W", "W", "W", "W", "W", "W", "W", "W", "W", "W", "B", "B", "B", "B", "B", "B", "W", "W", "W", "W", "W", "W", "W", "W", "W", "W", "W", "W", "B", "B", "B", "B", "B", "B", "Nb", "Nb", "Nb", "Nb", "Nb", "Nb", "Nb", "Nb", "Nb", "Nb", "Nb", "Nb", "Nb", "Nb", "Nb", "Nb", "Nb", "Nb", "Nb", "Nb", "Nb", "Nb", "Nb", "Nb", "Nb", "Nb", "Nb", "Nb", "Nb", "Nb", "Nb", "Nb", "Nb", "Nb", "Nb", "Nb", "Nb", "Nb", "Nb", "Nb", "Nb", "Nb", "Nb", "Nb", "Nb", "Nb", "Nb", "Nb"], "positions_angstrom": [[4.522, 1.905, 5.502], [4.522, 7.456, 5.502], [4.522, 13.006, 5.502], [1.036, 3.651, 5.5], [1.036, 9.202, 5.5], [1.036, 14.753, 5.5], [1.902, 1.037, 5.5], [1.902, 6.588, 5.5], [1.902, 12.139, 5.5], [3.643, 4.522, 5.502], [3.643, 10.073, 5.502], [3.643, 15.624, 5.502], [2.777, 2.777, 6.728], [2.777, 8.328, 6.728], [2.777, 13.878, 6.728], [0.0, 0.002, 6.361], [0.0, 5.552, 6.361], [0.0, 11.103, 6.361], [1.798, 4.615, 7.799], [1.798, 10.165, 7.799], [1.798, 15.716, 7.799], [3.756, 0.938, 7.797], [3.756, 6.488, 7.797], [3.756, 12.039, 7.797], [4.614, 3.754, 7.798], [4.614, 9.304, 7.798], [4.614, 14.855, 7.798], [0.937, 1.797, 7.798], [0.937, 7.348, 7.798], [0.937, 12.899, 7.798], [0.0, 0.0, 9.002], [0.0, 5.551, 9.002], [0.0, 11.102, 9.002], [2.775, 2.775, 9.002], [2.775, 8.326, 9.002], [2.775, 13.877, 9.002], [4.595, 1.837, 10.193], [4.594, 7.387, 10.192], [4.607, 12.937, 10.189], [0.94, 3.714, 10.189], [0.942, 9.263, 10.189], [0.951, 14.815, 10.192], [1.831, 0.947, 10.192], [1.828, 6.5, 10.192], [1.836, 12.046, 10.185], [3.708, 4.607, 10.189], [3.712, 10.153, 10.188], [3.717, 15.705, 10.193], [2.757, 2.776, 11.435], [2.758, 8.326, 11.413], [2.791, 13.874, 11.414], [-0.003, -0.005, 11.392], [-0.013, 5.553, 11.386], [-0.004, 11.1, 11.38], [1.819, 4.626, 12.549], [1.821, 10.168, 12.548], [1.845, 15.713, 12.557], [3.7, 0.931, 12.56], [3.698, 6.485, 12.558], [3.717, 12.025, 12.546], [4.593, 3.715, 12.554], [4.59, 9.258, 12.552], [4.633, 14.804, 12.558], [0.906, 1.839, 12.552], [0.916, 7.393, 12.558], [0.959, 12.94, 12.55], [-0.01, -0.009, 13.59], [-0.006, 5.553, 13.617], [-0.01, 11.103, 13.614], [2.734, 2.774, 13.581], [2.74, 8.325, 13.607], [2.82, 13.875, 13.603], [7.207, 17.694, 15.006], [6.673, 14.943, 15.027], [4.39, 18.37, 15.027], [3.879, 15.581, 15.049], [4.619, 12.807, 15.0], [6.485, 9.419, 15.019], [7.27, 6.65, 15.055], [7.349, 12.185, 15.012], [3.73, 10.0, 15.036], [4.49, 7.248, 15.029], [6.57, 20.473, 15.021], [9.354, 21.143, 14.991], [7.391, 19.418, 17.539], [8.153, 16.644, 17.442], [4.616, 19.495, 17.54], [5.383, 16.672, 17.561], [6.023, 13.859, 17.482], [7.182, 11.055, 17.558], [8.127, 8.337, 17.558], [3.246, 13.875, 17.558], [4.403, 11.118, 17.53], [5.348, 8.341, 17.473], [6.076, 5.554, 17.542], [3.31, 5.601, 17.496], [6.216, 18.044, 19.857], [7.142, 15.269, 19.857], [3.441, 18.044, 19.857], [4.366, 15.269, 19.857], [5.291, 12.494, 19.857], [6.216, 9.718, 19.857], [7.142, 6.943, 19.857], [8.067, 12.494, 19.857], [3.441, 9.718, 19.857], [4.366, 6.943, 19.857], [5.291, 20.82, 19.857], [8.067, 20.82, 19.857], [7.142, 19.432, 22.187], [8.067, 16.657, 22.187], [4.366, 19.432, 22.187], [5.291, 16.657, 22.187], [6.216, 13.881, 22.187], [7.142, 11.106, 22.187], [8.067, 8.33, 22.187], [3.441, 13.881, 22.187], [4.366, 11.106, 22.187], [5.291, 8.33, 22.187], [6.216, 5.555, 22.187], [3.441, 5.555, 22.187]]}, "work_of_adhesion_is_capped": "The calculated work to part is larger than the metal's own work of cohesion, so the work of adhesion is the latter. The work to part is the interface's, and a margin of under about 0.1 J/m² doesn't settle which would break first.", "notes_on_the_results": {"warnings": ["The first layer's atoms have moved sideways against one another by 0.8 Å in rms, so that layer has turned or rearranged under the rest of the film, and the results are for that structure. In PET-MAD this placing takes 4.81 J/m² to part, against a median of 4.80 for all 16.", "The ceramic's top, from which the height is taken, is at its highest B, and 0.34 Å above the bare face's. Of the atoms in its outer 1 Å, 6 of 6 B have risen by 0.30 to 0.35 Å. The rest have kept their heights within 0.1 Å.", "By PET-MAD's energies of known phases, these two would react, by 0.22 eV an atom. This is their contact before any new phase has grown."]}, "run_times": ["search of a film's placings with PET-MAD (120 atoms): 161 s on 16 vCPUs (AMD EPYC).", "r²SCAN+rVV10 relaxation of a slab, 5 runs (48 to 120 atoms): 71 to 1,313 s each on 16 vCPUs (AMD EPYC, Intel Xeon)."]}